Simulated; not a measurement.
{"formula": "Pd2Ge", "space_group": "P-62m", "property": "relaxed structure and ground state", "method": {"name": "PBE+D3", "program": "dft", "in_general": "The crystal is relaxed with density functional theory in a plane-wave PAW code, using PBE+D3, with spin. That is PBE, a GGA functional, with the D3(BJ) correction for dispersion forces. DFT starts from a learned potential's guess (PET-MAD or PET-OMat) where that lies near the starting structure, and from the starting structure too where the guess goes far. A few collinear magnetic orders are tried wherever a moment survives, and the relaxation keeps the starting symmetry unless such an order lowers it. All this is at 0 K, for perfectly ordered crystals, without zero-point energy, spin–orbit coupling or a Hubbard U."}, "values": {"volume_Å3_per_atom": 14.81, "density_g_per_cm3": 10.67, "formation_energy_eV_per_atom": -0.576, "band_gap_eV": 0.0, "magnetic_order": "none"}, "structure": {"cell": {"a": 6.76, "c": 3.367}, "sites": [["Pd", "3f", 0.3895, 0, 0], ["Pd", "3g", 0.7278, 0, 0.5], ["Ge", "1a", 0, 0, 0], ["Ge", "2d", "1/3", "2/3", 0.5]], "relaxed_in": "PBE+D3", "starting_structure": "a calculated one from the Materials Project", "before_relaxation": {"space_group": "P-62m", "cell": {"a": 6.693, "c": 3.498}, "sites": [["Pd", "3f", 0.3936, 0, 0], ["Pd", "3g", 0.7334, 0, 0.5], ["Ge", "1a", 0, 0, 0], ["Ge", "2d", "1/3", "2/3", 0.5]]}}, "notes_on_the_results": {"notes": ["Relaxed Pd₂Ge: space group P-62m, 9 atoms in the primitive cell, 14.81 Å³ per atom, 10.67 g/cm³", "Neighbours: Pd1 has 5 Ge (1 at 2.63 and 4 at 2.68 Å) and 6 Pd (2 at 2.84 and 4 at 2.88 Å). Pd2 has 4 Ge at 2.49 Å and 6 Pd (2 at 2.84 and 4 at 2.88 Å). Ge1 has 9 Pd (6 at 2.49 and 3 at 2.63 Å) [tricapped trigonal prism]. Ge2 has 9 Pd (3 at 2.49 and 6 at 2.68 Å). The shortest Ge–Ge distance is 3.37 Å.", "Formation energy: −0.576 eV per atom, from fcc Pd (space group Fm-3m) and Ge (space group Fd-3m).", "Magnetism: no moments. No lower state came from starting with parallel spins.", "Band gap (PBE+D3): none, so it is a metal. Its electrons could fill whole bands, but these overlap the next by at least 1.94 eV. The density of states at the Fermi level, averaged over about 0.1 eV, is 0.22 per eV per atom."]}, "run_times": {"this_calculation": ["PBE+D3 single point, 5 runs (9 atoms): from 7 s (112 k-points, spin-polarised) to 20 s (960 k-points) on 4 vCPUs (Intel Xeon), summing to 67 s.", "PBE+D3 relaxation (9 atoms, 396 k-points, 7 steps): 31 s on 4 vCPUs (Intel Xeon).", "PBE+D3 single point with band energies (9 atoms, 432 k-points, bands at 162 k-points): 26 s on 4 vCPUs (Intel Xeon).", "s-dftd3, D3 dispersion energies at several volumes (9 atoms): 1 s on 4 vCPUs (AMD EPYC).", "Together these used 8.3 vCPU-minutes."]}}